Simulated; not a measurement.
{"formula": "Mg4Sb2O9", "space_group": "P-3c1", "property": "Raman spectrum", "method": {"name": "harmonic modes at Γ, from force constants, Born charges and Raman tensors by perturbation theory in r²SCAN, with Placzek's formula for a powder's areas at 532 nm and 300 K, off resonance", "program": "The DFT code, with our own scripts for the modes, their symmetries and their areas", "known_error": "In our tests on 40 insulators, half of 110 measured Raman lines were met within 1.4%, and nine in ten within 7%; the line of largest area was the one that is measured strongest in 8 of 10 crystals (whose spectra we took from memory), and no efficiency was set against a measured one."}, "notes": ["Strongest means of largest area. Widths aren't calculated, and a narrow line may stand taller.", "Only a few kinds of bond are examined in naming a mode's motion, so it may also stretch others.", "The values leave out spin–orbit coupling.", "The remaining notes are on the crystal's structure and ground state.", "The gap in r²SCAN is typically 20 to 30% too narrow, by our tests."], "values": {"lines_allowed_by_symmetry": 22, "strongest_line_cm-1": 731, "strongest_line_percent_of_area": 54, "strongest_line_efficiency_1e-9_per_cm_per_sr": 240, "total_efficiency_1e-9_per_cm_per_sr": 440, "lines": [{"frequency_cm-1": 94, "symmetry": "Eg", "area_percent_of_strongest": "<1", "kinetic_energy_and_motion": "Sb 57%, O 27%, Mg 16%"}, {"frequency_cm-1": 152, "symmetry": "Eg", "area_percent_of_strongest": "<1", "kinetic_energy_and_motion": "Sb 76%, O 19%"}, {"frequency_cm-1": 230, "symmetry": "A1g", "area_percent_of_strongest": 6, "kinetic_energy_and_motion": "Mg 74%, Sb 21%"}, {"frequency_cm-1": 279, "symmetry": "A1g", "area_percent_of_strongest": 9, "kinetic_energy_and_motion": "Sb 60%, Mg 27%"}, {"frequency_cm-1": 284, "symmetry": "Eg", "area_percent_of_strongest": 3, "kinetic_energy_and_motion": "O 94%"}, {"frequency_cm-1": 304, "symmetry": "Eg", "area_percent_of_strongest": 2, "kinetic_energy_and_motion": "O 79%"}, {"frequency_cm-1": 324, "symmetry": "Eg", "area_percent_of_strongest": "<1", "kinetic_energy_and_motion": "Mg 73%, O 16%"}, {"frequency_cm-1": 328, "symmetry": "A1g", "area_percent_of_strongest": 2, "kinetic_energy_and_motion": "Mg 76%, O 19%"}, {"frequency_cm-1": 347, "symmetry": "Eg", "area_percent_of_strongest": "<1", "kinetic_energy_and_motion": "Mg 53%, O 39%"}, {"frequency_cm-1": 350, "symmetry": "Eg", "area_percent_of_strongest": "<1", "kinetic_energy_and_motion": "Mg 63%, O 34%; stretches Mg–O"}, {"frequency_cm-1": 372, "symmetry": "Eg", "area_percent_of_strongest": "<1", "kinetic_energy_and_motion": "Mg 85%; stretches Mg–O"}, {"frequency_cm-1": 391, "symmetry": "Eg", "area_percent_of_strongest": 1, "kinetic_energy_and_motion": "O 64%, Mg 30%"}, {"frequency_cm-1": 410, "symmetry": "A1g", "area_percent_of_strongest": 4, "kinetic_energy_and_motion": "O 85%; stretches Mg–O"}, {"frequency_cm-1": 420, "symmetry": "Eg", "area_percent_of_strongest": "<1", "kinetic_energy_and_motion": "O 75%, Mg 24%; stretches Mg–O"}, {"frequency_cm-1": 434, "symmetry": "Eg", "area_percent_of_strongest": "<1", "kinetic_energy_and_motion": "O 68%, Mg 22%; stretches Mg–O"}, {"frequency_cm-1": 493, "symmetry": "Eg", "area_percent_of_strongest": 1, "kinetic_energy_and_motion": "O 89%; stretches Sb–O and Mg–O"}, {"frequency_cm-1": 505, "symmetry": "A1g", "area_percent_of_strongest": 15, "kinetic_energy_and_motion": "O 87%; stretches Mg–O"}, {"frequency_cm-1": 570, "symmetry": "Eg", "area_percent_of_strongest": 2, "kinetic_energy_and_motion": "O 97%; stretches Mg–O"}, {"frequency_cm-1": 646, "symmetry": "A1g", "area_percent_of_strongest": 22, "kinetic_energy_and_motion": "O 99%; stretches Sb–O"}, {"frequency_cm-1": 680, "symmetry": "Eg", "area_percent_of_strongest": 6, "kinetic_energy_and_motion": "O 94%; stretches Sb–O"}, {"frequency_cm-1": 684, "symmetry": "Eg", "area_percent_of_strongest": 8, "kinetic_energy_and_motion": "O 94%; stretches Sb–O"}, {"frequency_cm-1": 731, "symmetry": "A1g", "area_percent_of_strongest": 100, "kinetic_energy_and_motion": "O 92%; stretches Sb–O"}], "optical_modes_by_where_symmetry_allows_them": {"Raman": "7A1g + 15Eg", "infrared": "7A2u + 14Eu", "neither Raman nor infrared": "7A1u + 8A2g"}, "mean_electronic_permittivity": 3.38}, "structure": {"cell": {"a": 5.169, "c": 13.962}, "sites": [["Mg", "4d", "1/3", "2/3", 0.0175], ["Mg", "4d", "1/3", "2/3", 0.3131], ["Sb", "4c", 0, 0, 0.1441], ["O", "6f", 0.2864, 0, 0.25], ["O", "12g", 0.0288, 0.3525, 0.9144]], "relaxed_in": "r²SCAN", "starting_structure": "a calculated one from the Alexandria database"}, "ground_state": {"method": "r²SCAN", "program": "dft", "energy_above_hull_meV_per_atom": 0, "magnetic_order": "none"}, "notes_on_the_results": {"notes": ["In the vibration at 731 cm⁻¹, with the largest move of an atom taken as 0.1 Å, the first-order changes of length include 0.00 to +0.10 Å for Sb–O (1.93 to 2.09 Å long, and changing most at 1.93) and −0.07 to +0.02 Å for Mg–O (2.05 to 2.15 Å long, and changing most at 2.15).", "For the three strongest lines, the sites with at least 15% of the kinetic energy are: O2 (92%) in the A1g line at 731 cm⁻¹; O1 (97%) in the A1g line at 646 cm⁻¹; O2 (85%) in the A1g line at 505 cm⁻¹. An element's sites are numbered in the structure's order.", "A separate calculation of its harmonic spectrum, by frozen waves, found no imaginary mode at its own wavevectors."]}, "run_times": {"this_property": ["r²SCAN DFPT Γ-point phonons, permittivity and Born charges with their ground state (30 atoms, 36 k-points, further k-points of its own for the field's response): 64 s on 16 vCPUs (AMD EPYC).", "r²SCAN DFPT Raman tensors and χ⁽²⁾ with their ground state (30 atoms, 18 k-points, 50-point k-mesh for the density and further k-points of its own for the field's response): 2.2 min on 16 vCPUs (Intel Xeon).", "Together these used 53 vCPU-minutes."]}}